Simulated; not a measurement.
{"formula": "SrFe4O8", "space_group": "P-1", "property": "orbital make-up of the electronic states", "method": {"name": "r²SCAN+U (U = 2.5 eV on Fe), with Löwdin's projections of the states", "program": "our DFT code", "known_error": "In our tests on eleven compounds of Cr to Ni, VASP's U, which acts on other orbitals than our DFT code's, gave the d states 1 to 9 points more of the valence edge, in one made the lowest empty state another band's, and moved the d states' centre up by up to 0.4 eV and the anion's p down by up to 0.6 in the five where those were compared, while another choice of orbitals often changes a share by 10 to 60% of itself."}, "notes": ["Our DFT code projects the states on free atoms' orbitals, made orthogonal by Löwdin's method, and our own script averages over energy, so counts and shares are approximate.", "A shell's centre is the mean energy of the middle 80% of its filled states, over all its element's atoms, and its marks are the means around their 10% and 90% points. Its count includes its share of the bonds, so a formally empty shell has one too.", "What a shell has below the lowest energy that is counted, as in the 2s bands of N, O and F, is left out, so its count can be short.", "Energies are from the valence-band top, and states are counted down to −12 eV. A shell may have gaps between its marks, so its centre is a mean and needn't be a level. Weight in a distant band can pull a mark far out, and the centre too.", "The U lowers the filled states of the shell that it acts on and raises the empty ones, so these figures depend on its size.", "The shares of the highest filled and the lowest empty state are means over any states that are degenerate with them. Those within 0.3 eV can differ, since a flatter band nearby can outweigh that state.", "The rest of the states lies in shells that aren't named, such as most elements' outer s, or in no orbital, as between the atoms. Most metals' empty p shells aren't projected on, so their neighbours' counts and shares take in part of that weight.", "The empty d shell of Sr is projected on for the shares, and not for the counts.", "The d shell of Sr is wide enough to take in part of the neighbours' states, so its weight in the filled states can be too high.", "The remaining notes are on the crystal's structure and ground state.", "In our tests on oxides, the gap in r²SCAN with a U missed measured ones by 0.5 eV on average, and was about as often too wide as too narrow.", "r²SCAN+U can choose the wrong magnetic order, or give one to a crystal that really has none."], "caution": "The crystal's structure or ground state is in some doubt; see the notes after the results.", "values": {"filled_shells": {"Fe 3d": {"electrons_per_atom": 5.6, "centre_eV": -6.15, "lower_mark_eV": -7.5, "upper_mark_eV": -2.5}, "O 2p": {"electrons_per_atom": 5.1, "centre_eV": -3.24, "lower_mark_eV": -6.0, "upper_mark_eV": -1.2}}, "shares_within_0.3_eV_of_the_valence_band_top_percent": {"O 2p": 79, "Fe 3d": 19, "the rest": 2}, "shares_within_0.3_eV_of_the_conduction_band_bottom_percent": {"O 2p": 64, "Fe 3d": 31, "Sr 4d": 1, "the rest": 4}, "shares_of_the_highest_filled_state_percent": {"O 2p": 82, "Fe 3d": 17, "the rest": 1}, "shares_of_the_lowest_empty_state_percent": {"O 2p": 64, "Fe 3d": 30, "Sr 4d": 1, "the rest": 5}}, "structure": {"cell": {"a": 5.832, "b": 5.946, "c": 6.798, "alpha": 65.11, "beta": 65.23, "gamma": 60.85}, "sites": [["Sr", "1a", 0, 0, 0], ["Fe", "1b", 0, 0, 0.5], ["Fe", "1f", 0.5, 0, 0.5], ["Fe", "1g", 0, 0.5, 0.5], ["Fe", "1h", 0.5, 0.5, 0.5], ["O", "2i", 0.2136, 0.1979, 0.3297], ["O", "2i", 0.2157, 0.7014, 0.3244], ["O", "2i", 0.2602, 0.2821, 0.6695], ["O", "2i", 0.2621, 0.7851, 0.6711]], "relaxed_in": "r²SCAN+U (U = 2.5 eV on Fe)", "starting_structure": "a guess, made by putting other elements into another crystal's structure, and relaxing or resizing it with learned potentials"}, "ground_state": {"method": "r²SCAN+U", "program": "our DFT code", "energy_above_hull_meV_per_atom": 126, "magnetic_order": "ferrimagnetic"}, "notes_on_the_results": {"notes": ["The remaining notes are on the crystal's structure and ground state.", "The crystal's relaxation began in space group R-3m with 13 atoms in the primitive cell, and didn't keep that symmetry.", "Its opposed Fe moments are equal, as in an antiferromagnet, and it counts as ferrimagnetic only because no symmetry relates their sites.", "The pattern of the opposed spins is in doubt, since the order that was lowest in rougher runs seems to lack a change of structure by which the ground state gained.", "The electrons with a U may settle in several states, and this is the lowest that a search found in this cell."]}, "run_times": {"this_property": ["Our DFT code, r²SCAN+U single point with density of states, 2 runs (13 atoms, 180 k-points, 1,320-point k-mesh for the density of states, spin-polarised): 1.8 to 1.9 min each on 16 vCPUs (AMD EPYC).", "Of these, the runs added for the analysis of the shells (methods run: r²SCAN+U) used 30 vCPU-minutes.", "Of these, the runs added for the analysis of the band edges (methods run: r²SCAN+U) used 28 vCPU-minutes.", "A calculation may also rest on runs that weren't added for it."]}}